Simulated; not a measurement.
{"formula": "K4ThMo4O16", "space_group": "I4_1/a", "property": "Bader charges", "method": {"name": "r²SCAN, with Bader's analysis of the density", "program": "our DFT code", "known_error": "In our tests on over 100 crystals, our DFT code's and VASP's mean charges of an element differed by 0.01 e in the median, and by about 0.3 e at most, in perchlorates, where our DFT code's match a calculation with all the electrons."}, "notes": ["Sites are numbered by element in the order of the structure's list, and are given only where an element's atoms differ by 0.05 e or more.", "A Bader charge is not an oxidation state: in a salt it's usually smaller, and in an alloy it also counts how the atoms share the space.", "Our own script averages the atoms' charges, and gives any maximum of the density on a bond between two like atoms of a non-metal or metalloid to those atoms.", "The values leave out spin–orbit coupling.", "The remaining notes are on the crystal's structure and ground state.", "In a wide-gap oxide of Ti, V, Nb, Ta, Mo or W, the gap in r²SCAN is typically 0 to 15% below the measured edge of absorption, by our tests."], "values": {"mean_charges_e": {"K": 0.89, "Th": 2.93, "Mo": 2.72, "O": -1.08}, "charges_of_unlike_sites_e": {"O1": -1.01, "O2": -1.14, "O3": -1.14, "O4": -1.04}, "mean_basin_volumes_Å3": {"K": 19.6, "Th": 17.2, "Mo": 10.8, "O": 17.5}}, "structure": {"origin_choice": 2, "cell": {"a": 11.659, "c": 13.061}, "sites": [["K", "16f", 0.097, 0.0121, 0.3563], ["Th", "4a", 0, 0.25, 0.125], ["Mo", "16f", 0.0904, 0.0712, 0.8846], ["O", "16f", 0.0344, 0.4033, 0.8161], ["O", "16f", 0.0705, 0.3572, 0.2682], ["O", "16f", 0.0899, 0.4275, 0.0632], ["O", "16f", 0.1588, 0.4565, 0.448]], "relaxed_in": "r²SCAN", "starting_structure": "a measured one from the Crystallography Open Database"}, "ground_state": {"method": "r²SCAN", "program": "our DFT code", "energy_above_hull_meV_per_atom": 0, "magnetic_order": "none"}, "notes_on_the_results": {"notes": ["The basins leave out 6% of the cell, where the density is under 0.001 electrons per bohr³."]}, "run_times": {"this_property": ["Our DFT code, r²SCAN single point with Bader charges (50 atoms, 4×4×4 k-mesh): 30 s on 16 vCPUs (Intel Xeon)."]}}